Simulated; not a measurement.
{"formula": "Sr2GaSbS5", "space_group": "Cmc2_1", "property": "large polarons", "method": {"name": "r²SCAN, by Fröhlich's model and Feynman's solution of it, from the band masses, the Born charges and the vibrations at Γ", "program": "dft", "known_error": "In our tests on six simple semiconductors and halides, the electrons' coupling lay within 20% of the value that follows from measurements in five (listed by Devreese, arXiv:cond-mat/0004497) and was half of it in CuCl (whose measured phonon we took from memory), and holes, edges of d or f bands and compounds of Pb, Bi or Po weren't tested."}, "notes": ["The values leave out spin–orbit coupling.", "The remaining notes are on the crystal's structure and ground state.", "The gap in r²SCAN is typically 20 to 30% too narrow, by our tests."], "caution": "Some of these results are doubtful; see the notes after them.", "values": {"electron_frohlich_coupling": null, "electron_polaron_binding_meV": null, "electron_polaron_mass_m_e": null, "hole_frohlich_coupling": null, "hole_polaron_binding_meV": null, "hole_polaron_mass_m_e": null, "mean_longitudinal_polar_phonon_meV": null}, "structure": {"cell": {"a": 3.949, "b": 17.59, "c": 12.548}, "sites": [["Sr", "4a", 0, 0.1132, 0], ["Sr", "4a", 0, 0.1268, 0.3528], ["Ga", "4a", 0, 0.452, 0.2653], ["Sb", "4a", 0, 0.202, 0.6461], ["S", "4a", 0, 0.0153, 0.6749], ["S", "4a", 0, 0.2858, 0.0006], ["S", "4a", 0, 0.3249, 0.3078], ["S", "4a", 0, 0.3405, 0.6745], ["S", "4a", 0, 0.4917, 0.9253]], "relaxed_in": "r²SCAN", "starting_structure": "a calculated one from the Alexandria database"}, "ground_state": {"method": "r²SCAN", "program": "dft", "energy_above_hull_meV_per_atom": 31, "magnetic_order": "none"}, "notes_on_the_results": {"notes": ["A vibration at Γ is imaginary, at 42i cm⁻¹, so the crystal would distort. That vibration's kinetic energy is 59% Sb and 36% S. The model can't be solved with that vibration. ε∞, which doesn't depend on the vibrations, is 6.36."]}, "run_times": {"this_property": ["r²SCAN DFPT Γ-point phonons, permittivity and Born charges with their ground state (18 atoms, 40 k-points, further k-points of its own for the field's response): 2.4 min on 16 vCPUs (Intel Xeon).", "r²SCAN single point with band energies, 2 runs (18 atoms, 24 k-points): 10 s (bands at 56 k-points) and 96 s (bands at 393 k-points) on 16 vCPUs.", "r²SCAN single point with band energies (18 atoms, 24 k-points, bands at 1 k-point): 35 s on 4 vCPUs (Intel Xeon).", "Together these used 68 vCPU-minutes."]}}